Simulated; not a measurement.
{"film": "amorphous In–Ga–Zn oxide (In:Ga:Zn = 2:1:3)", "defect": "one added H", "method": "Plane-wave PAW DFT in VASP 6.6.1, with the potentials In_d, Ga_d_GW, Zn, O and H, at 450 eV, in a periodic amorphous cell of about 72 metal atoms, made self-consistent at the one k-point (¼, ¼, ¼). Each run begins with a rough one in PBEsol, which in a charged cell gives a BRMIX warning, as it starts from neutral atoms. Every run is a single point at a structure that r²SCAN relaxed in our DFT code, in a cell that a learned potential had quenched. A defect's structure is a minimum from a search about one site. It needn't be the lowest there, nor its charge the stable one. The cell has one defect for about 100 O, and a uniform background cancels any charge. Its O are matched to the perfect film's by the least movement, which also names any vacant site, and a distance from the defect is from the nearest of that site and its H. r²SCAN and LAK are meta-GGAs, and HSE06 is a screened hybrid. A quadrupole coupling, as NMR sees it, is C_Q = eQV_zz/h, where V_zz is the largest principal value in size of the electric field gradient at the nucleus, with the atoms at rest and no spin. η is that tensor's asymmetry, from 0 to 1, and near 1 the sign of C_Q means little. Q is 2.85783 for ²H, −25.58 for ¹⁷O, 772 for ¹¹⁵In, 107 for ⁷¹Ga and 122 for ⁶⁷Zn, in mb (Pyykkö, Mol. Phys. 116, 1328, 2018), the last good to 8%. The cores are frozen, so their polarisation is left out. The atoms described are any H, any hydroxyl's O, the nearest metal to any H on metal and, where electrons are trapped, the nearby metal or pair of metals whose spheres gain most s electrons in r²SCAN. Beside an H, those must also match the metals that hold the electrons in our DFT code. If that leaves no O or no metal, the most changed one is added, which is that within 4 Å whose 1s level the defect moves most, up or down. In, Ga and Zn count as bonded to O within 2.65, 2.35 and 2.5 Å, and to H within 2.45, 2.2 and 2.25, and H to O within 1.3.", "film's_making": "The film is modelled by 7 cubic, periodic and stoichiometric cells of 162 atoms, with no surface and no hydrogen of their own. A learned potential cooled each from a melt, at 10 K/ps from 1,900 to 700 K, at no pressure. 3 more of this film's cells were dropped for beginning to crystallise. r²SCAN relaxed the cells to zero pressure, though a cube keeps a shear stress of about 1 GPa, and aged them: it put a vacancy (neutral, and +2) or a proton at each O, or a hydride beside each metal atom, relaxed, undid that and relaxed again, and kept any form that was over 0.04 eV lower with no O–O or metal–metal bond. A wider search can still find lower ones. A sputtered or ALD film isn't made so, and its structure may differ.", "known_errors": "Against PySCF's r²SCAN with all electrons in 11 small molecules, the gradients at In, Ga and Zn were on average 10 to 12% too small with the usual potentials, and 2 to 4% with semicore ones, which free the next s and p shells. With either they were about 4% too small at O, and 3% too large at H. In four cells of amorphous InGaZnO₄, semicore potentials raised In's by 10%, Ga's by 9% and Zn's by 4%. No value here is corrected for that. In five defects' cells with the usual potentials, a cutoff of 600 eV or four k-points moved an element's in r²SCAN by under 1% on average. No larger cell was tried, and no second code has repeated a film.", "lab_check": "Against seven measured couplings of Zn, Ga and O in crystalline oxides and hydroxides, r²SCAN's median miss was 20%, which misses our bar of 15%, LAK's 20% and HSE06's 18%. r²SCAN's were 20 to 26% too small at three Ga, 43% at the one Zn, and up to 17% too large at three O. With semicore potentials, which we tried afterwards, its median miss was 18%. We found none at In or H, or in a film.", "series": "Quadrupole couplings: added H atoms in amorphous In–Ga–Zn oxide (In:Ga:Zn = 2:1:3)", "cell": {"name": "cell 3, site 121", "atoms_with_no_defect": "In24 Ga12 Zn36 O90", "side_Å": 12.69, "film's_density_g/cm³": 6.06}, "charge": "−1", "hydrogen_is": "a hydroxyl", "atoms_within_4_Å_of_the_defect_or_described_below,_by_their_numbers_in_this_cell,_xyz_in_Å": "H 162: 0.00 0.00 0.00; O 81: 0.14 0.91 0.28; O 143: 1.54 -1.59 0.79; In 19: 1.94 0.53 1.49; In 22: -0.90 1.91 -1.37; O 126: -1.36 -0.67 -2.10; Zn 66: -0.06 -2.50 1.37; In 0: -1.62 1.25 2.00; O 116: -2.46 1.51 -0.01; Zn 40: -1.90 -2.11 -0.96; Zn 58: 0.37 -0.49 -2.94; O 121: 0.79 1.40 -2.62; O 94: 0.30 0.69 2.98; O 123: 2.17 -1.07 -2.19; Ga 32: 2.36 -2.18 -0.73; O 89: 3.24 0.76 -0.14; O 149: -0.83 -3.54 -0.10; O 128: -3.44 -1.40 0.19; O 132: -1.73 -2.28 2.38; Ga 30: -3.02 -1.02 2.06; In 5: 2.98 0.95 -2.26", "about_this_form": ["Its H is bonded as at charge +1, and metals nearby trap the two further electrons. Except in Ga-rich films with no In, such forms nearly always lie over their site's form at +1 in HSE06, even with the Fermi level at the conduction edge.", "The film doesn't go back once this defect is undone, so its changes include a lasting rearrangement."], "nuclei": [{"nucleus": "²H of atom 162", "is": "a hydroxyl's H", "neighbours_(and_how_many_O_each_metal_has)": "nearest O at 0.967 and 2.35 Å; its O has In at 2.20 Å (6 O), In at 2.20 Å (5 O), In at 2.48 Å (4 O)", "C_Q_MHz": {"r²SCAN": 0.301, "LAK": 0.302, "HSE06": 0.304}, "η": {"r²SCAN": 0.05, "LAK": 0.05, "HSE06": 0.04}}, {"nucleus": "¹⁷O of atom 81", "is": "a hydroxyl's O", "neighbours_(and_how_many_O_each_metal_has)": "In at 2.20 Å (6 O), In at 2.20 Å (5 O), In at 2.48 Å (4 O); H at 0.967 Å", "from_the_defect_Å": 0.97, "in_the_perfect_film": "In at 2.04 Å (4 O), In at 2.13 Å (5 O), In at 2.18 Å (6 O)", "moved_from_there_Å": 0.52, "in_the_perfect_film_in_r²SCAN": {"C_Q_MHz": 5.09, "η": 0.58}, "C_Q_MHz": {"r²SCAN": -7.05, "LAK": -7.48, "HSE06": -6.98}, "η": {"r²SCAN": 0.56, "LAK": 0.47, "HSE06": 0.6}}, {"nucleus": "¹¹⁵In of atom 0", "is": "a metal with a share of the trapped electrons", "neighbours": "O at 2.20, 2.22, 2.23 and 2.48 Å; nearest metal Ga at 2.67 Å", "from_the_defect_Å": 2.86, "in_the_perfect_film": "O at 2.05, 2.10, 2.11, 2.13 and 2.49 Å; nearest metal In at 3.30 Å", "moved_from_there_Å": 0.39, "s_electrons_gained_in_r²SCAN": 0.1, "in_the_perfect_film_in_r²SCAN": {"C_Q_MHz": -177, "η": 0.6}, "C_Q_MHz": {"r²SCAN": 275, "LAK": 279, "HSE06": 292}, "η": {"r²SCAN": 0.26, "LAK": 0.35, "HSE06": 0.3}}, {"nucleus": "⁷¹Ga of atom 30", "is": "a metal with a share of the trapped electrons", "neighbours": "O at 1.84, 1.92 and 1.95 Å; nearest metal In at 2.67 Å", "from_the_defect_Å": 3.8, "in_the_perfect_film": "O at 1.79, 1.83, 1.87 and 1.88 Å; nearest metal Zn at 2.87 Å", "moved_from_there_Å": 0.39, "s_electrons_gained_in_r²SCAN": 0.1, "in_the_perfect_film_in_r²SCAN": {"C_Q_MHz": -12.9, "η": 0.89}, "C_Q_MHz": {"r²SCAN": -14.4, "LAK": -16.1, "HSE06": -15.3}, "η": {"r²SCAN": 0.99, "LAK": 0.9, "HSE06": 0.96}}], "other_atoms_within_4_Å": {"columns": "the atom (and its neighbours), its distance from the defect in Å, C_Q in MHz in the perfect film in r²SCAN, the same here in r²SCAN, LAK and HSE06, and η here in r²SCAN", "rows": ["O 143 (In2GaZn) 2.35 -3.23 2.59 2.43 -2.68 0.97", "In 19 (6 O) 2.50 211 154 153 162 0.56", "In 22 (5 O, was 4 O) 2.52 184 -137 -138 -146 0.47", "O 126 (GaZn2) 2.59 4.27 4.16 3.91 4.28 0.44", "Zn 66 (4 O) 2.85 38.3 40.9 41.7 41.1 0.17", "O 116 (In3, was In2Ga) 2.89 5.53 5.54 5.10 5.80 0.58", "Zn 40 (4 O) 3.00 17.3 -15.6 -15.8 -16.2 0.72", "Zn 58 (4 O) 3.00 26.5 27.5 27.9 27.9 0.61", "O 121 (In2Zn2) 3.07 -2.54 -2.55 -2.37 -2.78 0.16", "O 94 (In3Zn) 3.07 4.22 3.57 3.32 3.83 0.81", "O 123 (In2GaZn) 3.27 -1.70 -1.91 -1.79 -2.03 0.52", "Ga 32 (4 O) 3.30 -14.0 -12.8 -12.8 -13.4 0.92", "O 89 (In2Zn) 3.33 4.57 4.32 4.17 4.46 0.63", "O 149 (Zn4) 3.64 2.50 2.72 2.60 2.80 0.77", "O 128 (In2GaZn) 3.72 1.39 -2.29 -2.09 -2.43 0.34", "O 132 (InGaZn) 3.72 4.67 4.12 3.88 4.37 0.49", "In 5 (6 O) 3.86 152 143 140 152 0.36"]}, "run_times": ["r²SCAN ground state, with core levels and field gradients, in VASP, 2 runs (162 to 163 atoms): 582 to 637 s each on 16 vCPUs (Intel Xeon).", "LAK ground state, with core levels and field gradients, in VASP (163 atoms): 678 s on 16 vCPUs (AMD EPYC).", "HSE06 ground state, with core levels and field gradients, in VASP (163 atoms): 2,777 s on 16 vCPUs (Intel Xeon)."]}